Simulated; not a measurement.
{"formula": "Y2Co3Al9", "space_group": "C2/c", "property": "plasma frequency and Fermi velocity", "method": {"name": "r²SCAN", "program": "The DFT code and BoltzTraP2 26.3.1", "known_error": "In our tests on 28 metals, its plasma frequencies missed the measured ones by 13% in the median and were mostly too high, most of all in the magnets Fe and FeSn, at 1.7 and 2.6 times the measured."}, "notes": ["BoltzTraP2 interpolated the bands from 2646 irreducible k-points. The sums over the Fermi surface are at 300 K, without spin–orbit coupling. The plasma frequency is Drude's, unscreened. All electrons are taken to have one mean free path λ, which isn't calculated. Correlations that make electrons heavier are left out."], "structure": {"cell": {"a": 12.807, "b": 7.326, "c": 10.211, "beta": 114.78}, "sites": [["Y", "8f", 0.1698, 0.0834, 0.2494], ["Co", "4c", 0.25, 0.25, 0], ["Co", "8f", 0.0858, 0.2432, 0.501], ["Al", "4e", 0, 0.3651, 0.25], ["Al", "8f", 0.0602, 0.081, 0.9294], ["Al", "8f", 0.0978, 0.4146, 0.043], ["Al", "8f", 0.1056, 0.3135, 0.7473], ["Al", "8f", 0.2269, 0.4164, 0.4328]], "relaxed_in": "r²SCAN", "starting_structure": "a calculated one from the Alexandria database"}, "values": {"plasma_frequency_eV": 2.86, "rms_fermi_velocity_1e5_m_per_s": 3.38, "resistivity_times_mean_free_path_1e-16_ohm_m2": 21.8, "lowest_plasma_frequency_eV": 2.0, "highest_plasma_frequency_eV": 3.31, "resistivity_times_mean_free_path_along_best_axis_1e-16_ohm_m2": 17.1, "resistivity_times_mean_free_path_along_worst_axis_1e-16_ohm_m2": 37.9}, "ground_state": {"method": "r²SCAN", "program": "dft", "energy_above_hull_meV_per_atom": 0, "magnetic_order": "none"}, "notes_on_the_results": {"notes": ["The plasma frequency is 3.31 eV along b, 3.10 at 4° from a and 2.00 at 4° from the normal to the ab plane, with a root mean square of 2.86. On their own k-mesh, these sums have 0.43 states per eV and atom at the Fermi level.", "The resistivity times λ is 17.1 × 10⁻¹⁶ Ω m² along b, 18.9 at 4° from a and 37.9 at 4° from the normal to the ab plane, with a harmonic mean of 21.8."]}, "run_times": {"this_property": ["r²SCAN single point with band energies, 13 runs (28 atoms, 108 k-points): from 19 s (bands at 140 k-points) to 2.0 min (bands at 662 k-points) on 16 vCPUs, summing to 12 min.", "BoltzTraP2, band interpolation and Boltzmann transport, 5 runs (28 atoms, 8 bands): from 2 s (60 irreducible k-points) to 49 s (2,646 irreducible k-points) on 4 vCPUs (AMD EPYC), summing to 67 s.", "Together these used 3.3 vCPU-hours."]}}